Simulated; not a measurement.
{"formula": "N2O4", "space_group": "P2_1/c", "property": "band gap", "method": {"name": "HSE06, without phonons or spin–orbit coupling, but for the values that name the coupling", "program": "dft", "known_error": "In our tests on crystals of molecules or rare-gas atoms, HSE06's gap was 2 to 4.6 eV narrower than our G₀W₀'s and 3.8 narrower than one measured band gap, though 0.3 above one edge of absorption."}, "notes": ["HSE06's band edges were sought on its k-mesh, at points where the ground state's bands lie at or near their edges, and where its own levels pointed to a narrower gap. So a place that symmetry doesn't fix is usually taken from those bands, and is only rough.", "Coordinates of k are in the reciprocal axes of the conventional cell."], "values": {"band_gap_eV": 4.21, "gap_type": "indirect", "valence_top_at": "zone-boundary point k = (0.5, 0, 0)", "conduction_bottom_at": "zone-boundary point k = (0, 0.5, 0.5)", "least_direct_gap_eV": 4.28, "least_direct_gap_at": "near k = (0.5, 0.25, 0)", "band_gap_with_spin_orbit_eV": 4.21}, "structure": {"cell": {"a": 5.824, "b": 4.578, "c": 6.292, "beta": 119.32}, "sites": [["N", "4e", 0.1628, 0.0058, 0.0187], ["O", "4e", 0.2031, 0.687, 0.4151], ["O", "4e", 0.2894, 0.2034, 0.142]], "relaxed_in": "r²SCAN+rVV10", "starting_structure": "a calculated one from the Materials Project"}, "ground_state": {"method": "r²SCAN+rVV10", "program": "dft", "energy_above_hull_meV_per_atom": 0, "band_gap_eV": 2.94, "magnetic_order": "none"}, "notes_on_the_results": {"notes": ["Spin–orbit coupling doesn't change the gap in r²SCAN on this structure, and so is taken not to change HSE06's."]}, "run_times": {"this_property": ["HSE06 single point (12 atoms, 64 k-points): 13 s on 16 vCPUs (AMD EPYC).", "r²SCAN single point, 2 runs (12 atoms): 4 s (64 k-points) and 9 s (240 k-points) on 4 vCPUs (Intel Xeon 6975P-C).", "r²SCAN single point with band energies (12 atoms, 64 k-points, bands at 153 k-points): 5 s on 16 vCPUs (AMD EPYC).", "r²SCAN single point with band energies, 2 runs (12 atoms, 64 k-points): 8 s (bands at 53 k-points) and 13 s (bands at 49 k-points) on 4 vCPUs.", "r²SCAN+SOC single point with band energies (12 atoms, 64 k-points, with a search for the band edges over many further k-points): 8 s on 16 vCPUs (AMD EPYC).", "Together these used 9.2 vCPU-minutes.", "Of these, the runs added for a study of the band edges with spin–orbit coupling (methods run: r²SCAN, r²SCAN+SOC) used 5.7 vCPU-minutes.", "A calculation may also rest on runs that weren't added for it."]}}